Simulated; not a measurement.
{"formula": "Ag7S2ClF2", "space_group": "Imm2", "property": "relaxed structure and formation energy", "method": {"name": "r²SCAN", "program": "dft", "known_error": "On compounds other than oxides and halides in our tests, it missed measured formation enthalpies by 0.06 eV per atom and volumes by 1.6% on average. Its competing phases and elements may have used any of our builds. Put on one zero, their energies agreed within 0.13 meV per atom in nine of ten, but about one magnetic run in fifty ended in another state."}, "notes": ["A learned potential took the relaxation's first steps, and DFT finished it. No distortion of lower symmetry was looked for, except any that an order of spins or orbitals brings, so the crystal may be unstable against one.", "The hull is built from a list of measured and predicted phases of these elements, in the same method. Most of those were relaxed by a learned potential and then loosely by DFT, which in a few left the potential's cell as it was.", "In our tests the cohesive energies of 22 transition metals missed by 0.4 eV per atom on average, and a compound carries its elements' errors in proportion.", "A label such as Ag1 counts that element's sites, in the structure's order.", "The formation energy is relative to fcc Ag, orthorhombic S₈, Cl₂ molecules and F₂ molecules.", "Our list of phases has no other structure of this formula, so none was compared.", "r²SCAN puts Cu's and Ag's filled d levels too high, so such a compound's gap is typically 0.6 to 1.1 eV too narrow, and can close."], "caution": "Some of these results are doubtful; see the notes after them.", "structure": {"cell": {"a": 4.796, "b": 18.727, "c": 4.818}, "sites": [["Ag", "2a", 0, 0, 0], ["Ag", "4d", 0, 0.1118, 0.491], ["Ag", "4d", 0, 0.2843, 0.9729], ["Ag", "4d", 0, 0.3887, 0.4453], ["S", "4d", 0, 0.1303, 0.9909], ["Cl", "2b", 0, 0.5, 0.9706], ["F", "4d", 0, 0.2499, 0.4808]], "relaxed_in": "r²SCAN", "before_relaxation": {"source": "a calculated one from the Alexandria database", "space_group": "Imm2", "cell": {"a": 4.82, "b": 19.194, "c": 4.891}, "sites": [["Ag", "2a", 0, 0, 0], ["Ag", "4d", 0, 0.1104, 0.4854], ["Ag", "4d", 0, 0.2821, 0.9652], ["Ag", "4d", 0, 0.3914, 0.4086], ["S", "4d", 0, 0.1284, 0.9851], ["Cl", "2b", 0, 0.5, 0.951], ["F", "4d", 0, 0.2491, 0.4752]]}}, "values": {"formation_energy_eV_per_atom": -0.539, "energy_above_hull_meV_per_atom": 36, "cohesive_energy_eV_per_atom": 2.96, "band_gap_eV": 0.63, "gap_is_direct": false, "least_direct_gap_eV": 1.49, "density_g_per_cm3": 6.85, "volume_Å3_per_atom": 18.03, "magnetic_order": "none", "dimensions_of_bonding": 3, "is_polar": true, "nearest_neighbours_Å": {"Ag–S": 2.43, "Ag–F": 2.46, "Ag–Cl": 3.09}, "neighbours": {"Ag1": "2 S at 2.44 Å (178° apart), 8 Ag (2 at 3.16, 4 at 3.19 and 2 at 3.22 Å) and 4 Cl (2 at 3.30 and 2 at 3.50 Å)", "Ag2 and Ag4": "2 S at 2.43 Å, 1 F at 2.59 to 2.61 Å, 6 Ag at 3.00 to 3.25 Å and 2 Cl at 3.09 to 3.28 Å", "Ag3": "4 F (1 at 2.46, 2 at 2.48 and 1 at 2.53 Å), 1 S at 2.89 Å and 3 Ag (1 at 3.00 and 2 at 3.09 Å)", "S": "6 Ag (4 at 2.43, 1 at 2.44 and 1 at 2.89 Å)", "Cl": "12 Ag at 3.09 to 3.50 Å", "F": "6 Ag at 2.46 to 2.61 Å"}, "lowest_mixture_of_other_formulas": [{"formula": "Ag5S2Cl", "space_group": "Pna2_1", "share_of_atoms": 0.444, "formation_energy_eV_per_atom": -0.263, "structure_is_by_analogy": true}, {"formula": "Ag3SF2", "space_group": "Immm", "share_of_atoms": 0.333, "formation_energy_eV_per_atom": -0.845, "structure_is_from": "Alexandria"}, {"formula": "Ag2F", "space_group": "P-3m1", "share_of_atoms": 0.167, "formation_energy_eV_per_atom": -0.847, "structure_is_from": "the Materials Project"}, {"formula": "AgCl", "space_group": "Fm-3m", "share_of_atoms": 0.056, "formation_energy_eV_per_atom": -0.642, "structure_is_from": "the Materials Project"}], "energy_above_that_mixture_meV_per_atom": 36}, "notes_on_the_results": {"notes": ["With a gap as narrow as this crystal's, r²SCAN can put the wrong valley lowest, as it does in Ge.", "Through its 2 S and 4 Cl, Ag1 shares faces with 8 Ag, edges with 4 Ag, and corners with 22 Ag (Ag–S/Cl–Ag 120 to 179°). Through their 2 S, 2 Cl and 1 F, Ag2 and Ag4 each share faces with 2 Ag, edges with 7 Ag, and corners with 17 Ag (Ag–F/Cl/S–Ag 71 to 177°). Through its 1 S and 4 F, Ag3 shares edges with 8 Ag, and corners with 9 Ag (Ag–F/S–Ag 71 to 179°).", "No moments survive from a start with parallel spins.", "The band gap is indirect, from the zone-boundary point k = (0.5, 0, 0.5) to Γ. The least direct gap lies at the zone-boundary point k = (0.5, 0, 0.5). Here k is in the reciprocal axes of the conventional cell."]}, "run_times": {"relaxation_and_ground_state": ["The learned potential PET-MAD, first guess at the structure, which DFT may not use (12 atoms): 12 s on 4 vCPUs (AMD EPYC).", "r²SCAN single point, 2 runs (12 atoms): 31 s (48 k-points, spin-polarised) and 41 s (200 k-points) on 4 vCPUs (Intel Xeon).", "r²SCAN relaxation, 3 runs (12 atoms): from 10 s (160 k-points, 2 steps) to 24 s (120 k-points, 4 steps) on 16 vCPUs (Intel Xeon), summing to 50 s.", "r²SCAN single point with band energies (12 atoms, 100 k-points, bands at 98 k-points): 19 s on 16 vCPUs (Intel Xeon).", "r²SCAN single point with band energies (12 atoms, 100 k-points, bands at 9 k-points): 31 s on 4 vCPUs (Intel Xeon).", "Together these used 26 vCPU-minutes."]}}